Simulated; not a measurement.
{"formula": "BiCuRuO5", "space_group": "C2/c", "property": "orbital make-up of the electronic states", "method": {"name": "r²SCAN+U (U = 3 eV on Cu), with Löwdin's projections of the states", "program": "our DFT code", "known_error": "In our tests on eleven compounds of Cr to Ni, VASP's U, which acts on other orbitals than our DFT code's, gave the d states 1 to 9 points more of the valence edge, in one made the lowest empty state another band's, and moved the d states' centre up by up to 0.4 eV and the anion's p down by up to 0.6 in the five where those were compared, while another choice of orbitals often changes a share by 10 to 60% of itself."}, "notes": ["Our DFT code projects the states on free atoms' orbitals, made orthogonal by Löwdin's method, and our own script averages over energy, so counts and shares are approximate.", "A shell's centre is the mean energy of the middle 80% of its filled states, over all its element's atoms, and its marks are the means around their 10% and 90% points. Its count includes its share of the bonds, so a formally empty shell has one too.", "What a shell has below the lowest energy that is counted, as in the 2s bands of N, O and F, is left out, so its count can be short.", "Energies are from the valence-band top, and states are counted down to −12 eV, or −17 for Bi 6s. A shell may have gaps between its marks, so its centre is a mean and needn't be a level. Weight in a distant band can pull a mark far out, and the centre too.", "The U lowers the filled states of the shell that it acts on and raises the empty ones, so these figures depend on its size.", "The shares of the highest filled and the lowest empty state are means over any states that are degenerate with them. Those within 0.3 eV can differ, since a flatter band nearby can outweigh that state.", "The rest of the states lies in shells that aren't named, such as most elements' outer s, or in no orbital, as between the atoms. Most metals' empty p shells aren't projected on, so their neighbours' counts and shares take in part of that weight.", "These states are calculated without spin–orbit coupling, which would split Bi 6p.", "The remaining notes are on the crystal's structure and ground state.", "r²SCAN+U puts Cu's and Ag's filled d levels too high, so such a compound's gap is typically 0.8 to 1.5 eV too narrow, and can close."], "caution": "The crystal's structure or ground state is in some doubt; see the notes after the results.", "structure": {"cell": {"a": 6.931, "b": 9.397, "c": 7.292, "beta": 117.13}, "sites": [["Bi", "4e", 0, 0.0521, 0.25], ["Cu", "4e", 0, 0.4429, 0.25], ["Ru", "4c", 0.25, 0.25, 0], ["O", "4e", 0, 0.8223, 0.25], ["O", "8f", 0.0665, 0.2981, 0.0986], ["O", "8f", 0.2298, 0.0446, 0.081]], "relaxed_in": "r²SCAN+U (U = 3 eV on Cu)", "starting_structure": "a calculated one from the Alexandria database"}, "values": {"filled_shells": {"Bi 6s": {"electrons_per_atom": 1.8, "centre_eV": -9.25, "lower_mark_eV": -10.7, "upper_mark_eV": -2.6}, "Bi 6p": {"electrons_per_atom": 1.3, "centre_eV": -4.26, "lower_mark_eV": -6.6, "upper_mark_eV": -0.9}, "Cu 3d": {"electrons_per_atom": 9.5, "centre_eV": -1.98, "lower_mark_eV": -4.5, "upper_mark_eV": -0.5}, "Ru 4d": {"electrons_per_atom": 5.6, "centre_eV": -4.21, "lower_mark_eV": -7.1, "upper_mark_eV": -0.5}, "O 2p": {"electrons_per_atom": 4.9, "centre_eV": -3.93, "lower_mark_eV": -6.7, "upper_mark_eV": -1.2}}, "shares_within_0.3_eV_of_the_valence_band_top_percent": {"O 2p": 38, "Cu 3d": 28, "Ru 4d": 26, "Bi 6p": 4, "Bi 6s": 1, "the rest": 3}, "shares_within_0.3_eV_of_the_conduction_band_bottom_percent": {"Ru 4d": 45, "O 2p": 41, "Cu 3d": 6, "Bi 6p": 3, "Bi 6s": 1, "the rest": 3}, "shares_of_the_highest_filled_state_percent": {"O 2p": 41, "Cu 3d": 38, "Ru 4d": 16, "Bi 6p": 3, "the rest": 2}, "shares_of_the_lowest_empty_state_percent": {"Ru 4d": 49, "O 2p": 39, "Cu 3d": 5, "Bi 6p": 4, "the rest": 4}}, "ground_state": {"method": "r²SCAN+U", "program": "our DFT code", "energy_above_hull_meV_per_atom": 123, "magnetic_order": "none"}, "notes_on_the_results": {"notes": ["The remaining notes are on the crystal's structure and ground state.", "Started from a learned potential's guess instead, DFT relaxes the crystal into another form, with space group Cm and 12.16 Å³ per atom, which is 99 meV per atom lower, and which the energy above the hull doesn't count."]}, "run_times": {"this_property": ["Our DFT code, r²SCAN+U single point with density of states (16 atoms, 180 k-points, 1,089-point k-mesh for the density of states): 41 s on 16 vCPUs (AMD EPYC)."]}}